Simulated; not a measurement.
{"formula": "ScTi5", "space_group": "C2/c", "property": "relaxed structure and formation energy", "method": {"name": "r²SCAN", "program": "dft", "known_error": "On alloys and other crystals with few anions or none in our tests, it missed measured formation enthalpies by 0.05 eV per atom and volumes by 1.5% on average. Its competing phases and elements may have used any of our builds. Put on one zero, their energies agreed within 0.13 meV per atom in nine of ten, but about one magnetic run in fifty ended in another state."}, "notes": ["A learned potential took the relaxation's first steps, and DFT finished it. No distortion of lower symmetry was looked for, except any that an order of spins or orbitals brings, so the crystal may be unstable against one.", "The hull is built from a list of measured and predicted phases of these elements, in the same method. Most of those were relaxed by a learned potential and then loosely by DFT, which in a few left the potential's cell as it was.", "In our tests the cohesive energies of 22 transition metals missed by 0.4 eV per atom on average, and a compound carries its elements' errors in proportion.", "The states at the Fermi level are averaged over about 0.1 eV.", "A label such as Ti1 counts that element's sites, in the structure's order.", "The formation energy is relative to hcp Sc (ferromagnetic in r²SCAN, unlike the real metal; the moments lower that metal by about 40 meV per Sc atom) and ω-Ti (lower in r²SCAN than its usual form)."], "caution": "Some of these results are doubtful; see the notes after them.", "values": {"formation_energy_eV_per_atom": 0.067, "energy_above_hull_meV_per_atom": 67, "cohesive_energy_eV_per_atom": 4.51, "band_gap_eV": 0.0, "states_at_fermi_level_per_eV_per_atom": 0.78, "unenhanced_sommerfeld_coefficient_mJ_per_K2_per_mol_of_atoms": 1.84, "density_g_per_cm3": 4.36, "volume_Å3_per_atom": 18.04, "magnetic_order": "antiferromagnetic", "kind_of_order_is_decided_in_this_method": false, "net_moment_μB_per_formula_unit": 0.0, "dimensions_of_bonding": 3, "is_polar": false, "nearest_neighbours_Å": {"Ti–Ti": 2.63, "Sc–Ti": 2.73}, "neighbours": {"Sc": "11 Ti at 2.73 to 3.07 Å", "Ti1": "10 Ti at 2.63 to 3.09 Å and 1 Sc at 2.73 Å", "Ti2": "11 Ti at 2.85 to 3.12 Å and 3 Sc (1 at 3.05, 1 at 3.06 and 1 at 3.07 Å)", "Ti3": "9 Ti at 2.63 to 3.12 Å and 2 Sc at 2.75 and 2.93 Å"}, "shortest_distances_of_other_pairs_Å": {"Sc–Sc": 3.94}, "lowest_mixture_of_other_formulas": [{"formula": "Ti", "share_of_atoms": 0.833}, {"formula": "Sc", "share_of_atoms": 0.167}], "energy_above_that_mixture_meV_per_atom": 67}, "structure": {"cell": {"a": 7.43, "b": 8.054, "c": 7.399, "beta": 102.04}, "sites": [["Sc", "4e", 0, 0.0836, 0.25], ["Ti", "4e", 0, 0.4229, 0.25], ["Ti", "8f", 0.1244, 0.2533, 0.6275], ["Ti", "8f", 0.24, 0.4141, 0.9978]], "relaxed_in": "r²SCAN", "before_relaxation": {"source": "a calculated one from the Open Quantum Materials Database", "space_group": "C2/c", "cell": {"a": 7.399, "b": 7.995, "c": 7.365, "beta": 102.44}, "sites": [["Sc", "4e", 0, 0.0847, 0.25], ["Ti", "4e", 0, 0.4268, 0.25], ["Ti", "8f", 0.1236, 0.2538, 0.6276], ["Ti", "8f", 0.2383, 0.4134, 0.9963]]}}, "notes_on_the_results": {"notes": ["Another structure of this formula, one built by analogy with a form of ScHf₅, in space group P-62m, lies 19 meV per atom below the crystal. That structure has a formation energy of 0.049 eV per atom and 18.3 Å³ per atom, and is listed with 6 atoms in its primitive cell. On its own mesh of k-points, that structure's gap is zero in r²SCAN.", "The magnetic order is undecided, since the lowest states are too close to rank with confidence. DFT often gives a metal weak moments that the real one lacks, so this one's may not be real."]}, "run_times": {"relaxation_and_ground_state": ["The learned potential PET-MAD, first guess at the structure, which DFT may not use (12 atoms): 12 s on 4 vCPUs (AMD EPYC).", "r²SCAN single point (12 atoms, 45 k-points, spin-polarised): 68 s on 4 vCPUs (Intel Xeon).", "r²SCAN single point, 3 runs (24 atoms, 120 k-points, spin-polarised, light settings): 1.9 to 3.0 min each on 16 vCPUs (Intel Xeon), summing to 7.1 min.", "r²SCAN relaxation, 3 runs (12 atoms, 192 k-points): from 32 s (6 steps) to 57 s (spin-polarised, 5 steps) on 16 vCPUs (Intel Xeon), summing to 2.2 min.", "r²SCAN single point, 81 runs: from 5 s (12 atoms, 245 k-points, light settings) to 2.6 min (12 atoms, 245 k-points, spin-polarised, light settings) on 16 vCPUs, summing to 85 min.", "r²SCAN single point with band energies (12 atoms, 432 k-points, bands at 297 k-points, spin-polarised): 2.0 min on 16 vCPUs (Intel Xeon).", "Together these used 26 vCPU-hours."]}}